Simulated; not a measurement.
{"formula": "K2MnVF6", "space_group": "Fm-3m", "property": "orbital make-up of the electronic states", "method": {"name": "r²SCAN+U (U = 1.7 eV on Mn and 1 eV on V), with Löwdin's projections of the states", "program": "our DFT code", "known_error": "In our tests on eleven compounds of Cr to Ni, VASP's U, which acts on other orbitals than our DFT code's, gave the d states 1 to 9 points more of the valence edge, in one made the lowest empty state another band's, and moved the d states' centre up by up to 0.4 eV and the anion's p down by up to 0.6 in the five where those were compared, while another choice of orbitals often changes a share by 10 to 60% of itself."}, "notes": ["Our DFT code projects the states on free atoms' orbitals, made orthogonal by Löwdin's method, and our own script averages over energy, so counts and shares are approximate.", "A shell's centre is the mean energy of the middle 80% of its filled states, over all its element's atoms, and its marks are the means around their 10% and 90% points. Its count includes its share of the bonds, so a formally empty shell has one too.", "What a shell has below the lowest energy that is counted, as in the 2s bands of N, O and F, is left out, so its count can be short.", "Energies are from the valence-band top, and states are counted down to −12 eV, or −17 for K 3p. A shell may have gaps between its marks, so its centre is a mean and needn't be a level. Weight in a distant band can pull a mark far out, and the centre too.", "The U lowers the filled states of the shell that it acts on and raises the empty ones, so these figures depend on its size.", "The shares of the highest filled and the lowest empty state are means over any states that are degenerate with them. Those within 0.3 eV can differ, since a flatter band nearby can outweigh that state.", "The remaining notes are on the crystal's structure and ground state.", "In our tests on five chlorides and bromides, the gap in r²SCAN with a U was up to 1.5 eV too narrow. We have tested no fluoride, whose gap may be several eV too narrow.", "r²SCAN+U can choose the wrong magnetic order, or give one to a crystal that really has none."], "caution": "Some of these results are doubtful; see the notes after them.", "structure": {"cell": {"a": 8.321}, "sites": [["K", "8c", 0.25, 0.25, 0.25], ["Mn", "4a", 0, 0, 0], ["V", "4b", 0.5, 0.5, 0.5], ["F", "24e", 0.2516, 0, 0]], "relaxed_in": "r²SCAN+U (U = 1.7 eV on Mn and 1 eV on V)", "starting_structure": "a calculated one from the Alexandria database"}, "values": {"filled_shells": {"K 3p": {"electrons_per_atom": 6.0, "centre_eV": -14.66, "lower_mark_eV": -14.7, "upper_mark_eV": -14.6}, "Mn 3d": {"electrons_per_atom": 5.2, "centre_eV": -3.72, "lower_mark_eV": -7.2, "upper_mark_eV": -2.1}, "V 3d": {"electrons_per_atom": 3.4, "centre_eV": -0.83, "lower_mark_eV": -6.8, "upper_mark_eV": 0.0}, "F 2p": {"electrons_per_atom": 5.7, "centre_eV": -6.32, "lower_mark_eV": -7.5, "upper_mark_eV": -5.3}}, "shares_within_0.3_eV_of_the_valence_band_top_percent": {"V 3d": 91, "F 2p": 8, "Mn 3d": 1, "the rest": 1}, "shares_within_0.3_eV_of_the_conduction_band_bottom_percent": {"F 2p": 2, "the rest": 98}, "shares_of_the_highest_filled_state_percent": {"V 3d": 90, "F 2p": 9}, "shares_of_the_lowest_empty_state_percent": {"F 2p": 1, "the rest": 99}, "other_spins_edge_below_the_valence_band_top_eV": 2.08, "other_spins_edge_above_the_conduction_band_bottom_eV": 0.14, "top_and_bottom_have_opposite_spins": true}, "ground_state": {"method": "r²SCAN+U", "program": "our DFT code", "energy_above_hull_meV_per_atom": 3, "magnetic_order": "ferrimagnetic"}, "notes_on_the_results": {"notes": ["The highest energy at which K 3p holds most of the states is −14.57 eV, and the next band begins 6.10 eV above that.", "The rest of the states lies in shells that aren't named, such as most elements' outer s, or in no orbital, as between the atoms. At the conduction-band bottom it is so large that the named shells are a poor description. Most metals' empty p shells aren't projected on, so their neighbours' counts and shares take in part of that weight."]}, "run_times": {"this_property": ["Our DFT code, r²SCAN+U single point with density of states (10 atoms, 5×5×5 k-mesh, 12×12×12 k-mesh for the density of states, spin-polarised): 21 s on 16 vCPUs (Intel Xeon)."]}}